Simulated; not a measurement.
{"formula": "CaIn2Sn2", "space_group": "Cmcm", "property": "plasma frequency and Fermi velocity", "method": {"name": "r²SCAN", "program": "The DFT code and BoltzTraP2 26.3.1", "known_error": "In our tests on 28 metals, its plasma frequencies missed the measured ones by 13% in the median and were mostly too high, most of all in the magnets Fe and FeSn, at 1.7 and 2.6 times the measured."}, "notes": ["BoltzTraP2 interpolated the bands from 6552 irreducible k-points. The sums over the Fermi surface are at 300 K, without spin–orbit coupling. The plasma frequency is Drude's, unscreened. All electrons are taken to have one mean free path λ, which isn't calculated. Correlations that make electrons heavier are left out.", "The remaining notes are on the crystal's structure and ground state.", "r²SCAN puts grey tin, the reference for Sn, about 0.1 eV per atom too far below white tin, the metal (against the real difference in Mehl et al., arXiv:2010.07168). So a metal's formation energy can be about 0.1 eV too high for each Sn atom, as our fit to measured intermetallics also finds, with a wide scatter. That changes its energy above the hull only where elemental Sn is a competing phase."], "values": {"plasma_frequency_eV": 5.6, "rms_fermi_velocity_1e5_m_per_s": 7.75, "resistivity_times_mean_free_path_1e-16_ohm_m2": 13.5, "lowest_plasma_frequency_eV": 5.3, "highest_plasma_frequency_eV": 5.81, "resistivity_times_mean_free_path_along_best_axis_1e-16_ohm_m2": 13.1, "resistivity_times_mean_free_path_along_worst_axis_1e-16_ohm_m2": 14.0}, "structure": {"cell": {"a": 4.662, "b": 24.852, "c": 4.575}, "sites": [["Ca", "4c", 0, 0.1494, 0.25], ["In", "4c", 0, 0.5481, 0.25], ["In", "4c", 0, 0.9533, 0.25], ["Sn", "4c", 0, 0.356, 0.25], ["Sn", "4c", 0, 0.7497, 0.25]], "relaxed_in": "r²SCAN", "starting_structure": "a calculated one from the Alexandria database"}, "ground_state": {"method": "r²SCAN", "program": "dft", "energy_above_hull_meV_per_atom": 101, "magnetic_order": "none"}, "notes_on_the_results": {"notes": ["The plasma frequency is 5.81 eV along c, 5.69 along a and 5.30 along b, with a root mean square of 5.60. On their own k-mesh, these sums have 0.53 states per eV and atom at the Fermi level.", "The resistivity times λ is 13.1 × 10⁻¹⁶ Ω m² along c, 13.3 along a and 14.0 along b, with a harmonic mean of 13.5."]}, "run_times": {"this_property": ["r²SCAN single point with band energies, 14 runs (10 atoms, 243 k-points): from 11 s (bands at 68 k-points) to 66 s (bands at 2,184 k-points) on 16 vCPUs (AMD EPYC), summing to 7.1 min.", "BoltzTraP2, band interpolation and Boltzmann transport, 5 runs (10 atoms): from 5 s (7 bands, 68 irreducible k-points) to 51 s (8 bands, 2,373 irreducible k-points) on 4 vCPUs (AMD EPYC), summing to 92 s.", "BoltzTraP2, band interpolation and Boltzmann transport (10 atoms, 8 bands, 6,552 irreducible k-points): 2.4 min on 32 vCPUs (AMD EPYC).", "Together these used 3.2 vCPU-hours."]}}